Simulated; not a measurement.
{"formula": "TlAuUSe3", "space_group": "Cmcm", "property": "effective masses", "method": {"name": "r²SCAN+rVV10 without spin–orbit coupling or phonons, as the bare bands' conductivity masses, averaged over each edge's carriers at 300 K", "program": "The DFT code and BoltzTraP2 26.3.1", "known_error": "We have no test on magnets or on f bands, whose masses depend strongly on the functional."}, "notes": ["A carrier's mass is the harmonic mean over directions.", "The distance to the next band is the least at one k-point, among the states within 0.1 eV of the edge.", "A density-of-states mass is that of one band with both spins which would hold as many carriers.", "The moments are held in their order, which a real crystal may have lost at 300 K. Another order, even of nearly the same energy, can halve or double a heavy mass.", "In reality an actinide's 5f bands are much changed by spin–orbit coupling and by correlation, which are left out, so the figures for any edge that is made of them are only a rough guide.", "Coordinates of k are in the reciprocal axes of the conventional cell.", "The remaining notes are on the crystal's structure and ground state.", "A partly filled 5f shell has several states in r²SCAN, and a calculation can end in one that is up to 0.1 eV per atom above the lowest, with another gap and another ranking of the magnetic orders.", "The ground state's moments on uranium are the spins alone, without the orbital moments that spin–orbit coupling brings. The real moments on uranium, and their order, may be quite different, or they may vanish.", "r²SCAN puts the filled 5f levels of uranium too high and the empty ones too low, so the real gap may be much wider than r²SCAN's.", "The ground state's two gaps alone don't show whether spin–orbit coupling has inverted the bands.", "With spin–orbit coupling a gap in r²SCAN+rVV10 is usually too narrow, unless the bands are inverted, so it needn't be nearer the real one than the gap without.", "r²SCAN+rVV10 can choose the wrong magnetic order, or give one to a crystal that really has none."], "caution": "Some of these results are doubtful; see the notes after them.", "structure": {"cell": {"a": 4.13, "b": 14.342, "c": 10.721}, "sites": [["Tl", "4c", 0, 0.2466, 0.25], ["Au", "4c", 0, 0.5498, 0.25], ["U", "4a", 0, 0, 0], ["Se", "4c", 0, 0.9301, 0.25], ["Se", "8f", 0, 0.3636, 0.5418]], "relaxed_in": "r²SCAN+rVV10", "starting_structure": "a calculated one from the Open Quantum Materials Database"}, "values": {"electron_mass_mₑ": 1.9, "electron_masses_by_direction_mₑ": {"along c": 1.0, "along a": 2.6, "along b": 4.3}, "electron_density_of_states_mass_mₑ": 2.0, "effective_density_of_conduction_states_at_300_K_per_cm3": 7e+19, "conduction_bottom_at": "near k = (0.35, 1, 0)", "distance_to_the_next_conduction_band_of_its_spin_eV": 0.15, "distance_to_the_conduction_bottom_of_the_other_spin_eV": 0.97, "hole_mass_mₑ": 2.5, "hole_masses_by_direction_mₑ": {"along a": 1.4, "along b": 3.3, "along c": 6.0}, "hole_density_of_states_mass_mₑ": 1.7, "effective_density_of_valence_states_at_300_K_per_cm3": 5.5e+19, "valence_top_at": "Γ", "distance_to_the_next_valence_band_of_its_spin_eV": 0.0, "distance_to_the_valence_top_of_the_other_spin_eV": 0.46}, "ground_state": {"method": "r²SCAN+rVV10", "program": "dft", "energy_above_hull_meV_per_atom": 0, "magnetic_order": "ferromagnetic", "kind_of_order_is_decided_in_this_method": false}, "notes_on_the_results": {"notes": ["The gap of these bands, 0.34 eV, is well under HSE06's, 1.49, so their edges may be other states than the real ones, or have other shapes.", "The remaining notes are on the crystal's structure and ground state.", "The magnetic order is undecided, since the lowest states are too close to rank with confidence.", "The gap depends on the order: in r²SCAN+rVV10 and on the same k-points, another state, with opposed spins and no net moment, has a gap that is 0.26 eV wider."]}, "run_times": {"this_property": ["r²SCAN+rVV10 single point with band energies, 6 runs (12 atoms, 144 k-points, spin-polarised): from 24 s (bands at 1 k-point) to 4.6 min (bands at 320 k-points) on 16 vCPUs, summing to 7.3 min.", "BoltzTraP2, band interpolation and Boltzmann transport (12 atoms, 9 bands, 499 irreducible k-points): 4 s on 4 vCPUs (Intel Xeon).", "Together these used 2.0 vCPU-hours."]}}